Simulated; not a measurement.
{"formula": "AgNpO2(SeO3)", "space_group": "P2_1/c", "property": "refractive index and optical absorption", "method": {"name": "r²SCAN by independent particles, moved to HSE06's gap, without excitons, local fields, phonons or spin–orbit coupling", "program": "dft", "known_error": "We have no test on magnets, and in our tests on 54 other crystals with direct gaps over 1.2 eV, it missed the refractive index measured below the gap by 3% on average."}, "notes": ["Spin–orbit coupling, which is left out, splits a partly filled f shell, and may change the gap and this spectrum markedly.", "The onsets share the error of HSE06's gap. We have no test on such magnets, and in our tests on four magnetic dioxides of actinides HSE06 missed the measured gap by 0.3 eV on average.", "Coordinates of k are in the reciprocal axes of the conventional cell.", "The remaining notes are on the crystal's structure and ground state.", "A real form can lie above another if it is made at high pressure or temperature. DFT can also misrank two forms, as r²SCAN puts rutile above anatase, and hcp Co above bcc.", "A partly filled 5f shell has several states in r²SCAN, and a calculation can end in one that is up to 0.1 eV per atom above the lowest, with another gap and another ranking of the magnetic orders.", "The ground state's moments on neptunium are the spins alone, without the orbital moments that spin–orbit coupling brings. The real moments on neptunium, and their order, may be quite different, or they may vanish.", "r²SCAN puts the filled 5f levels of neptunium too high and the empty ones too low, so the real gap may be much wider than r²SCAN's, as it was by 1.5 to 2 eV in our tests of three dioxides.", "r²SCAN can choose the wrong magnetic order, or give one to a crystal that really has none."], "caution": "Some of these results are doubtful; see the notes after them.", "values": {"refractive_index_at_long_wavelengths": 1.92, "electronic_permittivity": 3.69, "refractive_index_at_589_nm": 1.95, "refractive_index_at_589_nm_by_polarisation": {"at 13° from a": 1.89, "along b": 1.93, "at 28° from c": 2.02}, "birefringence_at_long_wavelengths": 0.127, "birefringence_at_589_nm": 0.133, "abbe_number": 44, "onset_of_direct_absorption_at_1_per_μm_eV": 3.97, "onset_above_band_gap_eV": 0.03, "onset_of_direct_absorption_at_10_per_μm_eV": 5.58, "direct_absorption_at_589_nm_per_μm": 0, "efficiency_of_an_ideal_solar_cell_0.5_μm_thick_by_direct_absorption_percent": 0.0}, "structure": {"cell": {"a": 4.312, "b": 9.626, "c": 11.883, "beta": 105.08}, "sites": [["Ag", "4e", 0.1075, 0.1067, 0.4092], ["Np", "4e", 0.4933, 0.1592, 0.7417], ["Se", "4e", 0.172, 0.5844, 0.3898], ["O", "4e", 0.0177, 0.0424, 0.7896], ["O", "4e", 0.0357, 0.7312, 0.3124], ["O", "4e", 0.3851, 0.0653, 0.6005], ["O", "4e", 0.4007, 0.7524, 0.6171], ["O", "4e", 0.4613, 0.0862, 0.1389]], "relaxed_in": "r²SCAN", "starting_structure": "a measured one from the Crystallography Open Database"}, "ground_state": {"method": "r²SCAN", "program": "dft", "energy_above_hull_meV_per_atom": 15, "magnetic_order": "antiferromagnetic", "kind_of_order_is_decided_in_this_method": false}, "notes_on_the_results": {"notes": ["Every transition is moved up by 2.32 eV, which makes the least direct gap 3.97 eV, as in HSE06. The band gap in HSE06 is 3.94 eV, and without phonons nothing is absorbed between the two.", "The transition across r²SCAN's least direct gap, at the zone-boundary point k = (0, 0, 0.5), is forbidden or nearly so: its Kane energy 2|p|²/m is under 0.01 eV. No transition at that point up to 3.0 eV higher has a mean Kane energy of 1 eV.", "Some polarisation reaches 1 per μm at 3.97 eV, but from 4.19 to 4.56 eV none does, and only at 5.37 eV do they all. The first polarisation lies along a and the last perpendicular to the ab plane, 88° apart. In between, the strongest absorption falls back to 0.01 per μm, at 4.27 eV.", "Up to 11 eV, the mean ε₂, smoothed by 0.1 eV, has a peak of 4.9 at 9.2 eV.", "The shift exceeds the gap that it corrects, so the strength of the absorption near the edge is uncertain. Where that absorption is strong, the index is uncertain too, even at long wavelengths. In a magnet one shift for all transitions is crude, and those within an ion's own shell, which colour many such crystals, are missing. Local fields, which are strong in a molecule or a molecular ion, would lower the index most along its bonds, and can halve the birefringence. With Np, spin–orbit coupling could lower the edge by anything from almost nothing to about 1.2 eV, and no value from this spectrum is corrected for that. If p, d or f levels of Np form a band edge, spin–orbit coupling mixes them, which can brighten a weak or forbidden transition, though not one that parity forbids, and can shrink the spread between polarisations. r²SCAN misplaces the f levels of Np, so the transitions from or to them are unreliable.", "A weaker band lies below the main absorption, and the onset at 1 per μm may be either's.", "The remaining notes are on the crystal's structure and ground state.", "The crystal lies 15 meV per atom above another structure of this formula, a measured one (COD 4313777) in space group P-1.", "The magnetic order is undecided, since the lowest states are too close to rank with confidence."]}, "run_times": {"this_property": ["HSE06 single point with band energies, 2 runs (32 atoms, 20 k-points, bands at 6 k-points, spin-polarised): 14 to 19 min each on 32 vCPUs.", "PBEsol+U single point, 2 runs (32 atoms, 6 k-points, spin-polarised): 71 s to 2.5 min each on 4 vCPUs (Intel Xeon).", "PBEsol+U single point (32 atoms, 6 k-points, spin-polarised): 2.8 min on 16 vCPUs (Intel Xeon).", "PBEsol+U search for the lowest filling of the orbitals (32 atoms, 6 k-points, spin-polarised, light settings): 19 min on 4 vCPUs (Intel Xeon).", "r²SCAN single point with independent-particle optics, 2 runs (32 atoms, 84 k-points, spin-polarised): 5.4 min (1 k-point for the optics, 95 empty bands) and 42 min (148 empty bands, k·p interpolation between the k-points) on 16 vCPUs (AMD EPYC).", "Together these used 32 vCPU-hours."]}}